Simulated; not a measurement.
{"reaction": "Si(NMe2)3(NC4H8) → Si(NMe2)3 + NC4H8", "what": "Loss of NC4H8 from tris(dimethylamino)(pyrrolidino)silane as a radical, in the gas", "ligands": {"NMe2": "dimethylamido", "NC4H8": "pyrrolidino"}, "about": "Each species is calculated as one uncharged molecule in vacuum, in its lowest form found, whatever its form in a real solid, liquid or vapour. Molecules are chosen to fill series, and some have never been made.", "series": ["Loss of NC4H8 from M(NMe2)3(NC4H8) as a radical, in the gas", "Loss of X from Si(NMe2)3X as a radical, in the gas", "Loss of NC4H8 from Si(NC4H8)Z3 as a radical, in the gas"], "method": {"program": "The DFT code, in Gaussian basis sets, with all electrons and scalar relativity (X2C).", "structures": "Shapes, conformers and spins were searched with the learned potential OrbMol-v2. The lowest few of each spin were then relaxed in PBE0-D3(BJ), which also gave the harmonic vibrations. That used x2c-TZVPPall on C and H, and the energies' basis on other atoms.", "energies": "Single points on those structures, each with a search for lower electronic states, in x2c-TZVPPall (quadruple zeta from K on) with added diffuse functions, and with no counterpoise correction. Open shells are unrestricted, and so is a singlet where that lowers it. Each species has the spin that is lowest in ωB97M-V, which is the main method. ωB97M(2) is a double hybrid.", "CCSD(T)": "On restricted Hartree–Fock orbitals, in x2c-TZVPPall, plus MP2's change on going to x2c-QZVPPall with added diffuse functions. Hf to Hg instead have cc-pwCVTZ-PP and cc-pwCVQZ-PP, with core potentials. The valence is correlated, with any shells just under it, and the rest is frozen. It isn't extrapolated to a complete basis.", "thermal_terms": "An ideal gas at 1 bar, of rigid rotors with PBE0-D3(BJ)'s unscaled harmonic vibrations. The entropy of modes under about 100 cm⁻¹ is damped by Grimme's formula. Only one conformer counts, so entropies and free energies of floppy molecules are rough. All the methods share these terms, and the spin–orbit shift.", "charges_and_bond_orders": "Intrinsic charges and spin populations come from the DFT code's own form of intrinsic atomic orbitals, and bond orders are Wiberg–Mayer indices in similar orbitals.", "spin_orbit_coupling": "Only degenerate radicals' first-order lowering is counted, from their PBE0 orbitals, or for a free atom from the DFT code's built-in PBE atom."}, "check_against_measurements": "This reaction counts as unchecked, as the check had too few cases like it. On 36 measured main-group bond enthalpies (nearly all to H, halogens or alkyls, and none of them to Ga or In), ωB97M-V is off by a mean of 10 kJ/mol (3.1%), and passes the marks that were set beforehand.", "check_of_the_search": "Of 139 random reactions that were searched again, with 2.5 times the effort and other random starts, 0 of 263 species and 2 of 32 saddles came out over 4 kJ/mol lower. The largest fall in a barrier was 41 kJ/mol (13%). The reaction enthalpies moved by a mean of 0.1 kJ/mol (0.04%). That leaves out 1 whose repeat hadn't ended.", "products_less_reactants": {"enthalpy_at_298_K_kJ_per_mol": {"ωB97M-V": 417.8, "PBE0-D3(BJ)": 384.8, "r²SCAN-D4": 366.3, "ωB97M(2)": 416.0, "CCSD(T)": 412.7}, "agreement": "The 5 values agree on its sign. They span 51 kJ/mol, or 12% of ωB97M-V's.", "its_parts_kJ_per_mol": {"ωB97M-V electronic energy": 432.4, "spin–orbit shift": 0.0, "PBE0-D3(BJ) zero-point energy": -16.9, "heating to 298 K": 2.3}, "PBE0-D3(BJ)_entropy_at_298_K_J_per_mol_K": 212, "ωB97M-V_Gibbs_energy_at_1_bar_kJ_per_mol": {"298 K": 354, "500 K": 310, "700 K": 265}, "D3(BJ)_dispersion's_part_of_PBE0's_value_kJ_per_mol": 29.1}, "the_broken_bond_in_PBE0-D3(BJ)": {"ligand": "NC4H8", "distances_Å": {"Si–N": 1.714}, "bond_order": 0.81, "relaxed_force_constant_N_per_m": 426, "ligand's_intrinsic_charge_e": -0.37, "ligand's_Bader_charge_e": -0.79, "electronic_energy_to_part_the_unrelaxed_fragments_kJ_per_mol": 421, "their_relaxation_afterwards_kJ_per_mol": {"the rest": -6, "the ligand": -16}}, "ceilings_on_the_rate": {"method": "A rough ceiling, as no path was searched: the equilibrium constant, times the rate at which the two products would rejoin if every collision of hard spheres 5 Å across did so, and at most kT/h. A barrier to rejoining, a change of spin or the need to line up makes the real rate lower, perhaps by powers of ten. It's the forward rate alone, in the high-pressure limit, so a small molecule at a reactor's pressure can be far slower, and a surface far faster. The rates aren't checked against measurements, and an error of 10 kJ/mol changes one 8-fold at 300 °C. The methods share their entropies, whose error can be tenfold too, and isn't in the spread.", "200 °C": {"log10_of_the_rate_per_s": {"ωB97M-V": -25.1, "PBE0-D3(BJ)": -21.5, "r²SCAN-D4": -19.4, "ωB97M(2)": -24.9, "CCSD(T)": -24.6}, "spread_across_methods_in_powers_of_ten": 5.7, "in_ωB97M-V": {"set_by": "the products' parting", "ΔH_kJ_per_mol": 417, "log10_of_the_prefactor_of_exp(−ΔH/RT)_per_s": 20.9}}, "300 °C": {"log10_of_the_rate_per_s": {"ωB97M-V": -17.1, "PBE0-D3(BJ)": -14.1, "r²SCAN-D4": -12.4, "ωB97M(2)": -16.9, "CCSD(T)": -16.6}, "spread_across_methods_in_powers_of_ten": 4.7, "in_ωB97M-V": {"set_by": "the products' parting", "ΔH_kJ_per_mol": 416, "log10_of_the_prefactor_of_exp(−ΔH/RT)_per_s": 20.8}}, "400 °C": {"log10_of_the_rate_per_s": {"ωB97M-V": -11.4, "PBE0-D3(BJ)": -8.8, "r²SCAN-D4": -7.4, "ωB97M(2)": -11.3, "CCSD(T)": -11.0}, "spread_across_methods_in_powers_of_ten": 4.0, "in_ωB97M-V": {"set_by": "the products' parting", "ΔH_kJ_per_mol": 415, "log10_of_the_prefactor_of_exp(−ΔH/RT)_per_s": 20.8}}}, "species": [{"species": "Si(NMe2)3(NC4H8)", "name": "tris(dimethylamino)(pyrrolidino)silane", "formula": "C10H26N4Si", "spin": "singlet", "starts_relaxed": {"by the learned potential": 32, "by DFT, until clearly higher": 2}, "in_PBE0-D3(BJ)": {"bonds_to_the_centre": [{"ligand": "NMe2", "count": 3, "distances_Å": {"Si–N": 1.719}, "bond_order": 0.81, "relaxed_force_constant_N_per_m": 416, "ligand's_intrinsic_charge_e": -0.37}, {"ligand": "NC4H8", "count": 1, "distances_Å": {"Si–N": 1.714}, "bond_order": 0.81, "relaxed_force_constant_N_per_m": 426, "ligand's_intrinsic_charge_e": -0.37}], "angles_degrees": {"N–Si–N": [105, 111, 112]}, "centre's_charge_e": {"intrinsic": 1.49, "Bader": 3.16}, "dipole_moment_D": 0.27, "highest_filled_level_eV": -5.81, "orbital_gap_eV": 5.55, "zero_point_energy_kJ_per_mol": 969.6, "entropy_at_298_K_J_per_mol_K": 597, "strongest_harmonic_infrared_bands_[cm⁻¹,km/mol]": [[1024, 380], [1331, 210], [2965, 276], [2974, 442], [3006, 310]], "atoms_Å": "Si 0.000 0.000 0.000; C 0.177 1.826 2.070; N 0.709 1.329 0.829; C 2.005 1.866 0.513; H 0.120 2.923 2.060; H 0.794 1.539 2.934; H -0.830 1.444 2.234; H 2.373 1.445 -0.423; H 2.747 1.650 1.296; H 1.966 2.959 0.402; C 1.920 -1.642 1.138; N 0.605 -1.506 0.569; C -0.027 -2.770 0.301; H 2.331 -0.664 1.389; H 2.622 -2.141 0.454; H 1.887 -2.236 2.061; H -0.163 -3.350 1.224; H -1.008 -2.617 -0.150; H 0.566 -3.394 -0.384; C 0.234 1.549 -2.295; N 0.376 0.266 -1.657; C 0.580 -0.810 -2.589; H -0.607 1.569 -3.004; H 0.063 2.327 -1.550; H 1.138 1.813 -2.860; H -0.281 -0.954 -3.260; H 0.753 -1.747 -2.059; H 1.456 -0.619 -3.223; C -3.661 -1.247 0.777; C -3.913 -0.410 -0.492; C -2.700 0.530 -0.587; N -1.694 -0.085 0.249; C -2.395 -0.636 1.385; H -4.501 -1.226 1.471; H -3.479 -2.291 0.516; H -4.847 0.151 -0.437; H -3.972 -1.051 -1.372; H -2.336 0.652 -1.608; H -2.975 1.529 -0.215; H -2.678 0.149 2.105; H -1.775 -1.358 1.918"}}, {"species": "Si(NMe2)3", "name": "tris(dimethylamido)silicon", "formula": "C6H18N3Si", "spin": "doublet", "⟨S²⟩_in_ωB97M-V": 0.752, "starts_relaxed": {"by the learned potential": 32, "by DFT, until clearly higher": 1}, "in_PBE0-D3(BJ)": {"bonds_to_the_centre": [{"ligand": "NMe2", "count": 3, "distances_Å": {"Si–N": 1.728}, "bond_order": 0.89, "relaxed_force_constant_N_per_m": 370, "ligand's_intrinsic_charge_e": -0.33}], "angles_degrees": {"N–Si–N": [108, 110]}, "centre's_charge_e": {"intrinsic": 1.02, "Bader": 2.32}, "centre's_intrinsic_spin_population": 0.68, "dipole_moment_D": 0.96, "highest_filled_level_eV": -4.45, "orbital_gap_eV": 3.3, "zero_point_energy_kJ_per_mol": 650.1, "entropy_at_298_K_J_per_mol_K": 510, "strongest_harmonic_infrared_bands_[cm⁻¹,km/mol]": [[1016, 439], [1243, 182], [1325, 171], [2982, 630], [3016, 274]], "atoms_Å": "Si 0.000 0.000 0.000; C -2.294 -1.256 -1.024; N -1.234 -1.208 -0.052; C -1.082 -2.426 0.703; H -3.261 -1.434 -0.537; H -2.355 -0.309 -1.560; H -2.146 -2.060 -1.758; H -0.238 -2.343 1.391; H -0.901 -3.293 0.054; H -1.980 -2.638 1.297; C 0.064 0.941 -2.590; N -0.280 1.191 -1.214; C -0.769 2.521 -0.964; H -0.813 1.019 -3.247; H 0.477 -0.064 -2.700; H 0.816 1.653 -2.955; H -0.973 2.652 0.098; H -1.700 2.715 -1.516; H -0.042 3.284 -1.272; C 1.098 1.516 2.009; N -0.021 0.727 1.562; C -1.047 0.552 2.556; H 1.855 1.578 1.225; H 1.572 1.080 2.899; H 0.791 2.539 2.265; H -0.662 0.051 3.454; H -1.862 -0.047 2.151; H -1.459 1.520 2.874"}}, {"species": "NC4H8", "name": "the neutral radical of the pyrrolidino ligand", "formula": "C4H8N", "smiles": "C1CC[N]C1", "spin": "doublet", "⟨S²⟩_in_ωB97M-V": 0.754}], "run_times": ["search over shapes, conformers and spins, with the learned potential OrbMol-v2, 3 runs (13 to 41 atoms): 18 to 218 s each on 4 vCPUs (AMD EPYC).", "PBE0-D3(BJ) relaxations and vibrations, in the DFT code, 2 runs (28 to 41 atoms): 95 to 315 s each on 16 vCPUs (AMD EPYC).", "single points in four functionals, with PBE0's charges and bond orders, in the DFT code, 2 runs (28 to 41 atoms): 55 to 327 s each on 16 vCPUs (AMD EPYC).", "PBE0-D3(BJ) relaxations and vibrations, in the DFT code (13 atoms): 39 s on 4 vCPUs (AMD EPYC).", "single points in four functionals, with PBE0's charges and bond orders, in the DFT code (13 atoms): 62 s on 4 vCPUs (AMD EPYC).", "CCSD(T) in a triple-zeta basis, and MP2 in a quadruple-zeta one, in the DFT code, 2 runs (28 to 41 atoms): 60 to 111 s each on one H200.", "CCSD(T) in a triple-zeta basis, and MP2 in a quadruple-zeta one, in the DFT code (13 atoms): 80 s on 16 vCPUs (AMD EPYC).", "PBE0-D3(BJ) single points of the two unrelaxed fragments, in the DFT code (28 atoms): 9 s on 16 vCPUs (AMD EPYC)."]}